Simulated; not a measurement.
{"formula": "C7H12N2O3", "space_group": "P-1", "property": "electric field gradients and quadrupole couplings", "method": {"name": "r²SCAN+rVV10", "program": "dft", "known_error": "In our tests on 74 crystals, 83 quadrupole couplings of various elements lay typically 10% from the measured ones, and within 25% four times in five, though small ones can be far off."}, "notes": ["The gradients are for atoms at rest. Vzz is the tensor's principal value of largest size. A coupling is the size of eQVzz/h, for the isotope's tabulated quadrupole moment Q (Stone, IAEA, INDC(NDS)-0833, 2021). A site's number counts its element's sites in the structure's order.", "Our tests had no ²H, and no ¹⁴N in a molecule. Where water or a CH₃, NH₃ or NH₄ group turns, a measured coupling is an average, and can be far smaller.", "The remaining notes are on the crystal's structure and ground state.", "In a crystal of molecules, the gap in r²SCAN+rVV10 was typically 35 to 45% narrower than by G₀W₀ in our tests."], "caution": "Some of these results are doubtful; see the notes after them.", "structure": {"cell": {"a": 7.291, "b": 7.511, "c": 7.874, "alpha": 89.56, "beta": 100.15, "gamma": 110.52}, "sites": [["C", "2i", 0.0779, 0.2235, 0.3628], ["C", "2i", 0.0831, 0.8016, 0.177], ["C", "2i", 0.2771, 0.696, 0.932], ["C", "2i", 0.2972, 0.8159, 0.2323], ["C", "2i", 0.3467, 0.5826, 0.6647], ["C", "2i", 0.4079, 0.2692, 0.0617], ["C", "2i", 0.4218, 0.2006, 0.9066], ["H", "2i", -0.0107, 0.6596, 0.1213], ["H", "2i", 0.0287, 0.8287, 0.2908], ["H", "2i", 0.0694, 0.9057, 0.0826], ["H", "2i", 0.1643, 0.0501, 0.5129], ["H", "2i", 0.1198, 0.6658, 0.881], ["H", "2i", 0.208, 0.5998, 0.6052], ["H", "2i", 0.2852, 0.2829, 0.1136], ["H", "2i", 0.3095, 0.1306, 0.7956], ["H", "2i", 0.3071, 0.7117, 0.3273], ["H", "2i", 0.3283, 0.4325, 0.6674], ["H", "2i", 0.3917, 0.9581, 0.2878], ["H", "2i", 0.4655, 0.655, 0.5947], ["O", "2i", 0.1003, 0.873, 0.6235], ["O", "2i", 0.1307, 0.3657, 0.2748], ["O", "2i", 0.225, 0.1685, 0.45], ["N", "2i", 0.3807, 0.775, 0.0869], ["N", "2i", 0.4031, 0.6685, 0.8403]], "relaxed_in": "r²SCAN+rVV10", "starting_structure": "a measured one from the Crystallography Open Database"}, "values": {"sites": {"C1": {"Vzz_1e21_V_per_m2": 2.63, "asymmetry": 0.91}, "C2": {"Vzz_1e21_V_per_m2": 0.94, "asymmetry": 0.48}, "C3": {"Vzz_1e21_V_per_m2": -2.53, "asymmetry": 0.04}, "C4": {"Vzz_1e21_V_per_m2": 4.09, "asymmetry": 0.21}, "C5": {"Vzz_1e21_V_per_m2": 4.3, "asymmetry": 0.08}, "C6": {"Vzz_1e21_V_per_m2": -2.82, "asymmetry": 0.28}, "C7": {"Vzz_1e21_V_per_m2": -2.57, "asymmetry": 0.48}, "H1": {"Vzz_1e21_V_per_m2": 2.83, "asymmetry": 0.03, "isotope": "2H", "quadrupole_coupling_size_MHz": 0.195, "highest_NQR_line_MHz": 0.148}, "H2": {"Vzz_1e21_V_per_m2": 2.8, "asymmetry": 0.03, "isotope": "2H", "quadrupole_coupling_size_MHz": 0.194, "highest_NQR_line_MHz": 0.147}, "H3": {"Vzz_1e21_V_per_m2": 2.81, "asymmetry": 0.03, "isotope": "2H", "quadrupole_coupling_size_MHz": 0.194, "highest_NQR_line_MHz": 0.147}, "H4": {"Vzz_1e21_V_per_m2": 2.18, "asymmetry": 0.18, "isotope": "2H", "quadrupole_coupling_size_MHz": 0.151, "highest_NQR_line_MHz": 0.12}, "H5": {"Vzz_1e21_V_per_m2": 2.35, "asymmetry": 0.11, "isotope": "2H", "quadrupole_coupling_size_MHz": 0.162, "highest_NQR_line_MHz": 0.126}, "H6": {"Vzz_1e21_V_per_m2": 2.73, "asymmetry": 0.09, "isotope": "2H", "quadrupole_coupling_size_MHz": 0.189, "highest_NQR_line_MHz": 0.146}, "H7": {"Vzz_1e21_V_per_m2": 2.63, "asymmetry": 0.09, "isotope": "2H", "quadrupole_coupling_size_MHz": 0.181, "highest_NQR_line_MHz": 0.14}, "H8": {"Vzz_1e21_V_per_m2": 2.81, "asymmetry": 0.11, "isotope": "2H", "quadrupole_coupling_size_MHz": 0.194, "highest_NQR_line_MHz": 0.151}, "H9": {"Vzz_1e21_V_per_m2": 2.68, "asymmetry": 0.08, "isotope": "2H", "quadrupole_coupling_size_MHz": 0.185, "highest_NQR_line_MHz": 0.142}, "H10": {"Vzz_1e21_V_per_m2": 2.75, "asymmetry": 0.07, "isotope": "2H", "quadrupole_coupling_size_MHz": 0.19, "highest_NQR_line_MHz": 0.146}, "H11": {"Vzz_1e21_V_per_m2": 2.7, "asymmetry": 0.07, "isotope": "2H", "quadrupole_coupling_size_MHz": 0.186, "highest_NQR_line_MHz": 0.143}, "H12": {"Vzz_1e21_V_per_m2": 2.64, "asymmetry": 0.09, "isotope": "2H", "quadrupole_coupling_size_MHz": 0.183, "highest_NQR_line_MHz": 0.141}, "O1": {"Vzz_1e21_V_per_m2": 11.7, "asymmetry": 0.93, "isotope": "17O", "quadrupole_coupling_size_MHz": 7.25, "highest_NQR_line_MHz": 1.94}, "O2": {"Vzz_1e21_V_per_m2": -12.8, "asymmetry": 0.69, "isotope": "17O", "quadrupole_coupling_size_MHz": 7.93, "highest_NQR_line_MHz": 2.21}, "O3": {"Vzz_1e21_V_per_m2": 13.0, "asymmetry": 0.41, "isotope": "17O", "quadrupole_coupling_size_MHz": 8.07, "highest_NQR_line_MHz": 2.35}, "N1": {"Vzz_1e21_V_per_m2": -4.05, "asymmetry": 0.08, "Vzz_axis": "at 88° to its shortest bond (to C)", "isotope": "14N", "quadrupole_coupling_size_MHz": 2.0, "highest_NQR_line_MHz": 1.54}, "N2": {"Vzz_1e21_V_per_m2": -3.97, "asymmetry": 0.04, "Vzz_axis": "at 90° to its shortest bond (to C)", "isotope": "14N", "quadrupole_coupling_size_MHz": 1.96, "highest_NQR_line_MHz": 1.49}}}, "ground_state": {"method": "r²SCAN+rVV10", "program": "dft", "energy_above_hull_meV_per_atom": 149, "magnetic_order": "none"}, "notes_on_the_results": {"notes": ["By Löwdin's projections, N1's p orbital along the axis of Vzz holds 1.43 electrons, and the two across it 1.20 each on average; N2's p orbital along the axis of Vzz holds 1.42 electrons, and the two across it 1.20 each on average. These counts move charge from anions to cations, so they compare only between sites with like neighbours, and to about 0.03 electron. In our tests such counts followed large changes of a gradient, but not always those of about 10%.", "Where the asymmetry is near 1, Vzz's sign and axis say little.", "The remaining notes are on the crystal's structure and ground state.", "Its volume ends 7% smaller than in the measured structure from which it began. The calculation leaves out thermal and zero-point expansion."]}, "run_times": {"this_property": ["r²SCAN+rVV10 single point with electric field gradients (48 atoms, 120 k-points): 31 s on 16 vCPUs (Intel Xeon).", "r²SCAN+rVV10 single point (48 atoms, 120 k-points): 62 s on 16 vCPUs (Intel Xeon).", "Together these used 25 vCPU-minutes."]}}